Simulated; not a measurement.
{"formula": "VFeNiAl", "space_group": "F-43m", "property": "relaxed structure and formation energy", "method": {"name": "r²SCAN", "program": "dft", "known_error": "On magnetic metals in our tests, it missed measured formation enthalpies by 0.08 eV per atom and volumes by 2% on average. Its competing phases and elements may have used any of our builds. Put on one zero, their energies agreed within 0.13 meV per atom in nine of ten, but about one magnetic run in fifty ended in another state."}, "notes": ["A learned potential took the relaxation's first steps, and DFT finished it. No distortion of lower symmetry was looked for, except any that an order of spins or orbitals brings, so the crystal may be unstable against one.", "The hull is built from a list of measured and predicted phases of these elements, in the same method. Most of those were relaxed by a learned potential and then loosely by DFT, which in a few left the potential's cell as it was.", "In our tests the cohesive energies of 22 transition metals missed by 0.4 eV per atom on average, and a compound carries its elements' errors in proportion.", "Our list of phases has no other structure of this formula, so none was compared.", "r²SCAN puts the magnetic metals Cr, Fe and Co too low in energy beside many of their compounds, so one that has been made can seem unstable, most of all where that element is among its competing phases. In our tests, the formation energies of CoSb, Co₂P, Zr₂Co, HfCo₂, FeGe, FeSi and Cr₃Si lay about 0.1 to 0.2 eV per atom above measured ones, but those of Pt's alloys with Cr or Fe (CrPt₃, FePt, FePt₃ and Fe₃Pt) lay about as far below.", "r²SCAN can give a metal moments that are too large, or that the real one lacks, and can choose the wrong order."], "caution": "Some of these results are doubtful; see the notes after them.", "structure": {"cell": {"a": 5.741}, "sites": [["V", "4a", 0, 0, 0], ["Fe", "4c", 0.25, 0.25, 0.25], ["Ni", "4d", 0.75, 0.75, 0.75], ["Al", "4b", 0.5, 0.5, 0.5]], "relaxed_in": "r²SCAN", "before_relaxation": {"source": "a calculated one from the Open Quantum Materials Database", "space_group": "F-43m", "cell": {"a": 5.744}, "sites": [["V", "4a", 0, 0, 0], ["Fe", "4c", 0.25, 0.25, 0.25], ["Ni", "4d", 0.75, 0.75, 0.75], ["Al", "4b", 0.5, 0.5, 0.5]]}}, "values": {"formation_energy_eV_per_atom": -0.334, "energy_above_hull_meV_per_atom": 61, "cohesive_energy_eV_per_atom": 4.73, "band_gap_eV": 0.0, "states_at_fermi_level_per_eV_per_atom": 0.19, "unenhanced_sommerfeld_coefficient_mJ_per_K2_per_mol_of_atoms": 0.45, "density_g_per_cm3": 6.76, "volume_Å3_per_atom": 11.83, "magnetic_order": "ferromagnetic", "kind_of_order_is_decided_in_this_method": true, "net_moment_μB_per_formula_unit": 2.0, "dimensions_of_bonding": 3, "is_polar": false, "nearest_neighbours_Å": {"Fe–Al": 2.49, "V–Fe": 2.49, "V–Ni": 2.49}, "neighbours": {"V": "4 Fe at 2.49 Å, 4 Ni at 2.49 Å and 6 Al at 2.87 Å", "Fe": "4 Al at 2.49 Å, 4 V at 2.49 Å and 6 Ni at 2.87 Å", "Ni": "4 V at 2.49 Å, 4 Al at 2.49 Å and 6 Fe at 2.87 Å", "Al": "4 Fe at 2.49 Å, 4 Ni at 2.49 Å and 6 V at 2.87 Å"}, "lowest_mixture_of_other_formulas": [{"formula": "NiAl", "space_group": "Pm-3m", "share_of_atoms": 0.471, "formation_energy_eV_per_atom": -0.676, "structure_is_from": "the Materials Project"}, {"formula": "VFe2", "space_group": "I4/mmm", "share_of_atoms": 0.353, "formation_energy_eV_per_atom": -0.127, "structure_is_by_analogy": true}, {"formula": "V6FeNi", "space_group": "Pm-3", "share_of_atoms": 0.118, "formation_energy_eV_per_atom": -0.128, "structure_is_from": "the Materials Project"}, {"formula": "V3Al", "space_group": "Fm-3m", "share_of_atoms": 0.059, "formation_energy_eV_per_atom": -0.278, "structure_is_from": "our own calculations"}], "energy_above_that_mixture_meV_per_atom": 61}, "notes_on_the_results": {"notes": ["The states at the Fermi level are averaged over about 0.1 eV. Its bands overlap so little that this average may be what gives it most of them, so they and the Sommerfeld coefficient are only rough.", "The formation energy is relative to bcc V, ferromagnetic bcc Fe, ferromagnetic fcc Ni and fcc Al.", "It has no gap, as the valence and conduction bands overlap, by at least 0.16 eV."]}, "run_times": {"relaxation_and_ground_state": ["The learned potential PET-OMat, first guess at the structure, which DFT may not use (4 atoms): 7 s on 4 vCPUs (AMD EPYC).", "r²SCAN single point, 15 runs: from 5 s (4 atoms, 1,024 k-points, light settings) to 72 s (16 atoms, 256 k-points, spin-polarised, light settings) on 4 vCPUs (Intel Xeon), summing to 7.3 min.", "r²SCAN single point, 2 runs (8 atoms, 2,048 k-points, spin-polarised): 19 to 37 s each on 16 vCPUs (Intel Xeon).", "r²SCAN relaxation, 2 runs (4 atoms, 9×9×9 k-mesh, spin-polarised): 13 s (4 steps) and 19 s (7 steps) on 4 vCPUs (Intel Xeon).", "r²SCAN relaxation, 4 runs (spin-polarised): from 11 s (4 atoms, 16×16×16 k-mesh, 4 steps) to 54 s (8 atoms, 392 k-points, 7 steps) on 16 vCPUs (Intel Xeon), summing to 98 s.", "r²SCAN single point, 2 runs (4 atoms, spin-polarised, light settings): 71 s (9×9×9 k-mesh) and 86 s (1,024 k-points) on 4 vCPUs (Intel Xeon).", "r²SCAN single point with band energies, 4 runs (4 atoms, 16×16×16 k-mesh, spin-polarised): from 18 s (bands at 15 k-points) to 22 s (bands at 3 k-points) on 4 vCPUs (Intel Xeon), summing to 79 s.", "r²SCAN single point with band energies (4 atoms, 16×16×16 k-mesh, bands at 469 k-points, spin-polarised): 17 s on 16 vCPUs (Intel Xeon).", "Together these used 93 vCPU-minutes."]}}